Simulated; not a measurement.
{"formula": "Ca5Al2Ge2N8", "space_group": "Pbcn", "property": "electric field gradients and quadrupole couplings", "method": {"name": "r²SCAN", "program": "dft", "known_error": "In our tests on 74 crystals, 83 quadrupole couplings of various elements lay typically 10% from the measured ones, and within 25% four times in five, though small ones can be far off."}, "notes": ["The gradients are for atoms at rest. Vzz is the tensor's principal value of largest size. A coupling is the size of eQVzz/h, for the isotope's tabulated quadrupole moment Q (Stone, IAEA, INDC(NDS)-0833, 2021). A site's number counts its element's sites in the structure's order.", "The remaining notes are on the crystal's structure and ground state.", "The gap in r²SCAN is typically 20 to 30% too narrow, by our tests."], "caution": "Some of these results are doubtful; see the notes after them.", "structure": {"cell": {"a": 9.317, "b": 6.212, "c": 15.8}, "sites": [["Ca", "4c", 0, 0.121, 0.25], ["Ca", "8d", 0.1417, 0.1305, 0.5762], ["Ca", "8d", 0.2, 0.1778, 0.8958], ["Al", "8d", 0.1458, 0.4114, 0.7373], ["Ge", "8d", 0.0022, 0.3986, 0.426], ["N", "8d", 0.0185, 0.4133, 0.8359], ["N", "8d", 0.0486, 0.1218, 0.4047], ["N", "8d", 0.1493, 0.4912, 0.0046], ["N", "8d", 0.2315, 0.1433, 0.7321]], "relaxed_in": "r²SCAN", "starting_structure": "a guess, made by putting other elements into another crystal's structure, and relaxing or resizing it with learned potentials"}, "values": {"sites": {"Ca1": {"Vzz_1e21_V_per_m2": -4.84, "asymmetry": 0.85, "isotope": "43Ca", "quadrupole_coupling_size_MHz": 4.77, "highest_NQR_line_MHz": 0.945}, "Ca2": {"Vzz_1e21_V_per_m2": -2.95, "asymmetry": 0.62, "isotope": "43Ca", "quadrupole_coupling_size_MHz": 2.91, "highest_NQR_line_MHz": 0.598}, "Ca3": {"Vzz_1e21_V_per_m2": 3.02, "asymmetry": 0.54, "isotope": "43Ca", "quadrupole_coupling_size_MHz": 2.98, "highest_NQR_line_MHz": 0.62}, "Al": {"Vzz_1e21_V_per_m2": 2.78, "asymmetry": 0.67, "Vzz_axis": "at 83° to its shortest bond (to N)", "isotope": "27Al", "quadrupole_coupling_size_MHz": 9.85, "highest_NQR_line_MHz": 2.75}, "Ge": {"Vzz_1e21_V_per_m2": 11.1, "asymmetry": 0.76, "isotope": "73Ge", "quadrupole_coupling_size_MHz": 52.6, "highest_NQR_line_MHz": 8.34}, "N1": {"Vzz_1e21_V_per_m2": 2.96, "asymmetry": 0.7, "isotope": "14N", "quadrupole_coupling_size_MHz": 1.47, "highest_NQR_line_MHz": 1.35}, "N2": {"Vzz_1e21_V_per_m2": 4.17, "asymmetry": 0.1, "isotope": "14N", "quadrupole_coupling_size_MHz": 2.06, "highest_NQR_line_MHz": 1.6}, "N3": {"Vzz_1e21_V_per_m2": 3.66, "asymmetry": 0.79, "isotope": "14N", "quadrupole_coupling_size_MHz": 1.81, "highest_NQR_line_MHz": 1.72}, "N4": {"Vzz_1e21_V_per_m2": 0.56, "asymmetry": 0.85, "isotope": "14N", "quadrupole_coupling_size_MHz": 0.275, "highest_NQR_line_MHz": 0.265}}}, "ground_state": {"method": "r²SCAN", "program": "dft", "energy_above_hull_meV_per_atom": 0, "magnetic_order": "none"}, "notes_on_the_results": {"notes": ["By Löwdin's projections, Al's p orbital along the axis of Vzz holds 0.50 electrons, and the two across it 0.51 each on average. These counts move charge from anions to cations, so they compare only between sites with like neighbours, and to about 0.03 electron. In our tests an imbalance of under 0.2 electron followed the gradient poorly.", "Where the asymmetry is near 1, Vzz's sign and axis say little."]}, "run_times": {"this_property": ["r²SCAN single point with electric field gradients (68 atoms, 40 k-points): 20 s on 16 vCPUs (AMD EPYC).", "r²SCAN single point (68 atoms, 40 k-points): 37 s on 16 vCPUs (AMD EPYC).", "Together these used 15 vCPU-minutes."]}}